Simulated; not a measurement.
{"formula": "LiAg2PuO4", "space_group": "P2/m", "property": "orbital make-up of the electronic states", "method": {"name": "r²SCAN+U (U = 1 eV on Pu), with Löwdin's projections of the states", "program": "dft", "known_error": "We haven't tested it with a U on an f shell, and without a U another choice of orbitals often changes a share by 10 to 60% of itself, and typically moves a centre by 0.1 eV, or by 0.3 for an early metal's d and 0.7 for a metal's p."}, "notes": ["The DFT code projects the states on free atoms' orbitals, made orthogonal by Löwdin's method, and our own script averages over energy, so counts and shares are approximate.", "A shell's centre is the mean energy of the middle 80% of its filled states, over all its element's atoms, and its marks are the means around their 10% and 90% points. Its count includes its share of the bonds, so a formally empty shell has one too.", "What a shell has below the lowest energy that is counted, as in the 2s bands of N, O and F, is left out, so its count can be short.", "Energies are from the valence-band top, and states are counted down to −12 eV. A shell may have gaps between its marks, so its centre is a mean and needn't be a level. Weight in a distant band can pull a mark far out, and the centre too.", "The U lowers the filled states of the shell that it acts on and raises the empty ones, so these figures depend on its size.", "In reality the 5f states of Pu are much changed by spin–orbit coupling and by correlation, which are left out, so their figures are only a rough guide.", "The shares of the highest filled and the lowest empty state are means over any states that are degenerate with them. Those within 0.3 eV can differ, since a flatter band nearby can outweigh that state.", "The rest of the states lies in shells that aren't named, such as most elements' outer s, or in no orbital, as between the atoms. Most metals' empty p shells aren't projected on, so their neighbours' counts and shares take in part of that weight.", "The d shell of Pu is wide enough to take in part of the neighbours' states, so its weight in the filled states can be too high.", "The remaining notes are on the crystal's structure and ground state.", "r²SCAN+U can choose the wrong magnetic order, or give one to a crystal that really has none."], "caution": "The crystal's structure or ground state is in some doubt; see the notes after the results.", "structure": {"cell": {"a": 5.214, "b": 3.532, "c": 6.567, "beta": 107.76}, "sites": [["Li", "1a", 0, 0, 0], ["Ag", "1f", 0, 0.5, 0.5], ["Ag", "1g", 0.5, 0, 0.5], ["Pu", "1e", 0.5, 0.5, 0], ["O", "2m", 0.3973, 0, 0.1717], ["O", "2n", 0.115, 0.5, 0.8298]], "relaxed_in": "r²SCAN+U (U = 1 eV on Pu)", "starting_structure": "a calculated one from the Alexandria database"}, "values": {"filled_shells": {"Ag 4d": {"electrons_per_atom": 9.7, "centre_eV": -3.17, "lower_mark_eV": -4.7, "upper_mark_eV": -1.4}, "Pu 6d": {"electrons_per_atom": 1.6, "centre_eV": -3.91, "lower_mark_eV": -5.5, "upper_mark_eV": -1.8}, "Pu 5f": {"electrons_per_atom": 4.8, "centre_eV": -1.7, "lower_mark_eV": -3.7, "upper_mark_eV": -0.4}, "O 2p": {"electrons_per_atom": 4.8, "centre_eV": -3.09, "lower_mark_eV": -5.1, "upper_mark_eV": -1.0}}, "shares_within_0.3_eV_of_the_valence_band_top_percent": {"O 2p": 36, "Pu 5f": 28, "Ag 4d": 26, "Pu 6d": 1, "the rest": 9}, "shares_within_0.3_eV_of_the_conduction_band_bottom_percent": {"Pu 5f": 85, "O 2p": 11, "Ag 4d": 1, "the rest": 4}, "shares_of_the_highest_filled_state_percent": {"O 2p": 33, "Pu 5f": 28, "Ag 4d": 26, "the rest": 13}, "shares_of_the_lowest_empty_state_percent": {"Pu 5f": 85, "O 2p": 10, "the rest": 5}}, "ground_state": {"method": "r²SCAN+U", "program": "dft", "energy_above_hull_meV_per_atom": 44, "magnetic_order": "antiferromagnetic"}, "notes_on_the_results": {"notes": ["The remaining notes are on the crystal's structure and ground state.", "The ground state's moments on plutonium are the spins alone, without the orbital moments that spin–orbit coupling brings. The real moments on plutonium, and their order, may be quite different, or they may vanish.", "The electrons with a U may settle in several states, and this is the lowest that a search found in this cell."]}, "run_times": {"this_property": ["r²SCAN+U single point with density of states (16 atoms, 80 k-points, 792-point k-mesh for the density of states, spin-polarised): 73 s on 16 vCPUs (Intel Xeon)."]}}